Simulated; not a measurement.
{"formula": "Cs2NpI2Br4", "space_group": "I4/mmm", "property": "band gap", "method": {"name": "HSE06, without phonons or spin–orbit coupling", "program": "dft", "known_error": "We have no test on such magnets, and in our tests on four magnetic dioxides of actinides HSE06 missed the measured gap by 0.3 eV on average."}, "notes": ["The least direct gap is taken within one spin.", "HSE06 with spin–orbit coupling isn't set up here for magnets.", "Spin–orbit coupling, which is left out, splits a partly filled f shell, and may change this gap markedly.", "Coordinates of k are in the reciprocal axes of the conventional cell.", "The remaining notes are on the crystal's structure and ground state.", "A partly filled 5f shell has several states in r²SCAN, and a calculation can end in one that is up to 0.1 eV per atom above the lowest, with another gap and another ranking of the magnetic orders.", "The ground state's moments on neptunium are the spins alone, without the orbital moments that spin–orbit coupling brings. The real moments on neptunium, and their order, may be quite different, or they may vanish.", "r²SCAN puts the filled 5f levels of neptunium too high and the empty ones too low, so the real gap may be much wider than r²SCAN's, as it was by 1.5 to 2 eV in our tests of three dioxides.", "r²SCAN+rVV10 can choose the wrong magnetic order, or give one to a crystal that really has none."], "caution": "Some of these results are doubtful; see the notes after them.", "values": {"band_gap_eV": 2.53, "gap_type": "indirect", "valence_top_at": "Γ", "conduction_bottom_at": "zone-boundary point k = (0.5, 0, 0.5)", "least_direct_gap_eV": 2.67, "least_direct_gap_at": "zone-boundary point k = (0.5, 0.5, 0)", "band_gap_with_spin_orbit_eV": null}, "structure": {"cell": {"a": 7.962, "c": 11.341}, "sites": [["Cs", "4d", 0, 0.5, 0.25], ["Np", "2a", 0, 0, 0], ["I", "4e", 0, 0, 0.2639], ["Br", "8h", 0.2445, 0.2445, 0]], "relaxed_in": "r²SCAN+rVV10", "starting_structure": "a calculated one from the Alexandria database"}, "ground_state": {"method": "r²SCAN+rVV10", "program": "dft", "energy_above_hull_meV_per_atom": 6, "band_gap_eV": 1.48, "magnetic_order": "ferromagnetic", "kind_of_order_is_decided_in_this_method": false}, "notes_on_the_results": {"notes": ["Both edges belong to the majority spin.", "HSE06's state is the lower of two that were found with the d or f orbitals filled differently, by 45 meV per atom.", "The remaining notes are on the crystal's structure and ground state.", "The magnetic order is undecided, since the states that were compared may fill their orbitals differently."]}, "run_times": {"this_property": ["HSE06 single point with band energies, 2 runs (9 atoms, 3×3×3 k-mesh, bands at 4 k-points, spin-polarised): 2.4 to 3.2 min each on 16 vCPUs (Intel Xeon).", "PBEsol+U single point, 2 runs (9 atoms, 2×2×2 k-mesh, spin-polarised): 12 to 22 s each on 4 vCPUs (Intel Xeon).", "PBEsol+U search for the lowest filling of the orbitals (9 atoms, 2×2×2 k-mesh, spin-polarised, light settings): 2.1 min on 4 vCPUs (Intel Xeon).", "Together these used 1.7 vCPU-hours."]}}